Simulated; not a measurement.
{"formula": "Cd5OS4", "space_group": "I-4m2", "property": "point defect", "of": {"defect": "S on Cd's site", "site": ["Cd", "4e", 0, 0, 0.2165]}, "method": {"name": "r²SCAN supercell at one k-point, searched from several starting structures in PBEsol, corrected for its size, and set against HSE06's band edges", "program": "VASP 6.6.1, with our DFT code for the band edges and the permittivity, and pydefect 0.10.1 for the correction"}, "notes": ["O₂ is taken as no richer than at 1000 K and 1 bar, and all else is at 0 K.", "Only the nearest neighbours are listed, so longer bonds may be left out.", "The remaining notes are on the crystal's structure and ground state.", "The gap of an oxide of Zn, Cd, In or tetravalent Sn in r²SCAN is often half the real one."], "caution": "Some of these results are doubtful; see the notes after them.", "structure": {"cell": {"a": 4.093, "c": 27.639}, "sites": [["Cd", "2a", 0, 0, 0], ["Cd", "4e", 0, 0, 0.2165], ["Cd", "4e", 0, 0, 0.3913], ["O", "2c", 0, 0.5, 0.25], ["S", "4f", 0, 0.5, 0.0543], ["S", "4f", 0, 0.5, 0.6627]], "relaxed_in": "r²SCAN", "starting_structure": "a calculated one, made by putting other elements into a structure from the Materials Project or the Crystallography Open Database and relaxing it with the learned potential PET-OMat"}, "values": {"host_band_gap_eV": 1.74, "stable_charges": [2, 1], "further_charges_may_be_stable": true, "transition_levels": [{"charges": "+2/+1", "above_valence_band_eV": null, "below_conduction_band_eV": null}], "formation_energy_with_fermi_level_at_valence_band_top_eV": {"+2": 1.25, "+1": null}, "formation_energy_with_fermi_level_in_mid_gap_eV": 3.0, "growth_for_these_energies": {"favours_the_defect": "most", "chemical_potentials_from_elements_at_0_K_eV": {"S": -1.0, "Cd": -0.61}, "in_equilibrium_with": ["the phases into which the crystal would decompose, in its place", "solid CdO from the Materials Project", "solid CdS from the Materials Project", "solid Cd₃O₂(SO₄) from OQMD"]}, "opposite_growth": {"chemical_potentials_from_elements_at_0_K_eV": {"S": -1.62, "Cd": 0.0}, "in_equilibrium_with": ["the phases into which the crystal would decompose, in its place", "elemental Cd", "solid CdS from the Materials Project"], "adds_to_formation_energy_eV": 1.23}}, "ground_state": {"method": "r²SCAN", "program": "our DFT code", "energy_above_hull_meV_per_atom": 48, "magnetic_order": "none"}, "notes_on_the_results": {"notes": ["Charges from +4 to +2 were calculated, in a supercell of 90 atoms whose images lie 12.3 Å apart. There, at one mean-value k-point, away from Γ, VASP relaxed ten defect structures with PBEsol, and then, with r²SCAN, the best at each charge that the defect held. A relaxation stops, often at its first step in the second functional, once it is predicted to gain under 4 meV more in the first or 8 meV in the second, and that gain is counted. One that runs out of steps may have up to 50 meV left. The size correction (after Kumagai and Oba) uses a static permittivity of 9.7 to 10.2 by axis. Of three sites it is on the one that is lowest at a charge of +4, by 1.50 and 1.51 eV in PBEsol. Its other charges were started only there, and on another site its levels may differ.", "Aligned by the mean electrostatic potential, HSE06's valence-band top lies 0.40 eV below r²SCAN's, and its conduction-band bottom 0.18 eV above r²SCAN's, whose gap is 1.16 eV with the supercell's settings. Unless it is said below, a deep level stays put while those edges move, so its depth changes by that edge's shift.", "The level (+2/+1) isn't settled: at a charge of +1, not every starting structure settled in the search for a distortion that traps its electron. It isn't known whether the defect can turn negative.", "At a charge of +2, it has 1 O at 1.48 Å and 2 S at 2.19 Å, where Cd had 2 O at 2.25 Å and 2 S at 2.53 Å (of which 1 O is now 2.75 Å away), and lies 0.4 Å off the site.", "These energies put the crystal 48 meV per atom above its competing phases of other formulas, so it is taken as level with them, which narrows the chemical potentials' range or fixes them.", "These further numbers aren't settled. At a charge of +1 the search for a trapped electron found one that is bound by 1.06 eV, but its level reached the gap's other edge, where this method can't follow it. The distortion that traps the electron costs 0.64 eV, so that its light would peak at 0.04 eV. With a calculated band mass of 0.16 free-electron masses, a hydrogen-like model would bind the electron at a charge of +1 by roughly 0.088 eV.", "Whether a charge more negative than +1 is stable isn't known, since that turns on an energy that this method can't give.", "These numbers aren't settled, and are only for information. With the Fermi level at the valence-band top, the formation energy came out at 2.91 eV or less at a charge of +1 and 4.63 eV or less at 0. A bound isn't a run's energy, but that of the next charge with a weakly bound carrier added."], "on_the_method": {"known_error": "This sort of defect wasn't checked systematically, but donors' levels deeper than 0.1 eV were 0.4 eV from measured ones on average, and anion vacancies' 0.6 eV; formation energies were 0.5 eV off for Schottky and Frenkel pairs, nearly all in halides, and a like calculation of neutral oxygen vacancies was 0.8 eV off."}}, "run_times": {"this_property": ["Our DFT code, r²SCAN single point (10 atoms, 49 k-points): 9 s on 4 vCPUs (AMD EPYC).", "Our DFT code, HSE06 single point with band energies (10 atoms, 81 k-points, bands at 1 k-point): 65 s on 16 vCPUs (AMD EPYC).", "Our DFT code, r²SCAN single point with band energies (10 atoms, 147 k-points, bands at 4 k-points): 14 s on 4 vCPUs (AMD EPYC).", "Our DFT code, r²SCAN DFPT Γ-point phonons, permittivity and Born charges with their ground state (10 atoms, 128 k-points, further k-points of its own for the field's response): 92 s on 16 vCPUs (AMD EPYC).", "pydefect, finite-size charge corrections, 18 runs: 2 to 8 s each on 4 vCPUs (AMD EPYC), summing to 64 s.", "Its runs, timed or not, include those on the perfect crystal, and any on an element, but not those behind its hull of competing phases."]}}